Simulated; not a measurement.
{"material": "amorphous Si₁₅Ge₅Te₄₅S₃₅", "nominal_atomic_percent": {"Ge": 5.0, "S": 35.0, "Si": 15.0, "Te": 45.0}, "how_its_cells_were_made": "A learned potential (a NEP) cooled 6 melts of about 100 atoms (starting temperature 1200 K) at 0.7 K/ps, under 0.3 GPa, and another, PET-MAD, annealed them. VASP, in r²SCAN+rVV10 without spin, then relaxed each glass's atoms and volume at 0 K. The melts were cooled under a load, which was chosen to bring six trial glasses near their measured densities. So fast a quench leaves more disorder than a real glass has, and the composition may really crystallise or unmix.", "caution": "Some of these results are doubtful; see the notes after them.", "cell": "Number 1 of 6. One cell's values scatter about the glass's.", "atoms_in_the_cell": {"Ge": 5, "S": 35, "Si": 15, "Te": 45}, "structure": {"method": "A learned potential's quench, last relaxed in r²SCAN+rVV10 by our DFT code.", "cubic_cell_side_angstrom": 14.678, "positions_angstrom": {"Ge": [[0.48, 11.79, 10.66], [3.15, 4.09, 1.57], [6.14, 4.97, 8.29], [10.37, 7.23, 13.44], [9.21, 9.0, 10.34]], "S": [[9.95, 1.78, 3.24], [7.29, 1.4, 10.35], [10.24, 0.49, 8.36], [8.25, 4.35, 8.7], [8.53, 6.93, 0.04], [10.4, 11.96, 6.78], [12.7, 12.22, 14.11], [10.47, 0.02, 0.39], [9.9, 14.04, 11.71], [8.0, 13.94, 5.9], [7.37, 4.34, 3.15], [10.78, 5.31, 2.94], [13.2, 13.13, 10.69], [13.62, 0.62, 13.56], [9.87, 12.37, 3.21], [7.71, 10.36, 1.14], [10.21, 2.71, 10.93], [5.58, 6.58, 9.75], [7.72, 11.72, 12.44], [12.03, 5.93, 14.29], [5.08, 6.73, 13.08], [10.61, 9.38, 14.01], [7.82, 12.76, 9.14], [12.52, 2.92, 1.11], [6.36, 5.85, 6.23], [7.76, 10.54, 4.81], [9.22, 3.79, 5.75], [10.52, 10.85, 10.47], [4.18, 3.87, 11.8], [1.19, 12.69, 12.64], [7.55, 4.61, 12.12], [9.43, 3.46, 0.26], [5.14, 3.91, 0.53], [9.97, 8.74, 2.78], [2.17, 5.22, 14.51]], "Si": [[8.19, 3.34, 10.56], [9.02, 12.29, 10.87], [9.03, 12.23, 5.15], [9.17, 13.49, 7.64], [4.08, 4.92, 13.67], [10.62, 1.95, 1.23], [7.13, 4.07, 5.27], [11.14, 4.56, 0.95], [13.86, 13.36, 12.67], [9.17, 8.83, 0.8], [5.63, 5.41, 11.52], [9.36, 0.85, 10.29], [8.82, 10.51, 2.96], [9.4, 3.81, 3.63], [12.55, 14.14, 0.33]], "Te": [[4.36, 3.12, 8.47], [5.59, 2.07, 5.66], [3.33, 7.63, 6.88], [8.32, 8.79, 7.93], [2.08, 13.72, 4.28], [3.41, 9.49, 3.16], [4.34, 12.24, 0.87], [4.08, 10.18, 13.62], [13.41, 10.24, 3.84], [1.98, 1.82, 1.85], [2.15, 2.89, 5.05], [12.64, 8.47, 7.8], [1.59, 13.73, 8.63], [1.38, 1.25, 10.34], [4.97, 14.57, 14.17], [1.74, 11.22, 6.46], [4.61, 9.75, 5.7], [10.31, 7.12, 7.14], [13.88, 4.35, 11.14], [10.67, 6.9, 10.9], [13.71, 9.59, 11.37], [1.89, 4.51, 7.71], [13.63, 5.2, 6.7], [0.16, 6.54, 2.71], [14.08, 7.85, 5.32], [14.22, 3.65, 4.47], [2.56, 1.12, 13.91], [13.49, 8.65, 1.52], [0.74, 7.94, 12.68], [1.14, 12.84, 1.81], [3.55, 5.44, 3.72], [2.98, 9.83, 10.82], [7.13, 9.44, 11.84], [1.31, 5.9, 10.16], [1.36, 8.99, 8.34], [4.26, 13.84, 9.56], [4.87, 13.4, 3.97], [13.37, 14.07, 2.7], [13.72, 2.28, 9.3], [4.86, 11.19, 9.4], [1.45, 9.53, 0.26], [5.92, 1.03, 3.0], [13.69, 12.0, 6.77], [14.02, 0.09, 6.63], [4.93, 7.43, 2.24]]}}, "density": {"method": "The volume that VASP's r²SCAN+rVV10 gave after the learned potential's quench.", "known_error": "It was about 4% under the measured density in 32 chalcogenide glasses and films.", "g_per_cm3": 4.02}, "thermal_conductivity": {"method": "Calculated by the harmonic theory of Allen and Feldman, in r²SCAN+rVV10 without spin, by our plane-wave PAW DFT code. That relaxed the cell's atoms again at its volume, to 0.003 eV/Å, and found its force constants by perturbation theory, at 300 eV and Γ. They were interpolated to 4×4×4 wavevectors. The long-ranged forces of the Born charges are left out in this cell, where the filled and empty levels at that k-point, which may be a defect's, lie within 0.5 eV, and the levels there are smeared by 0.05 eV. A mode's diffusivity sums its couplings to the others by the heat flux, and we gave that sum's delta function a Gaussian's standard deviation of 0.46 meV, which is four spacings of the lower half of the modes. The modes have Bose–Einstein statistics, and the structure is frozen at every temperature. Anharmonicity, the long free paths of sound waves, any electrons' heat and a film's interfaces are left out.", "known_error": "It usually reads low, and it failed its check on changes. For about 35 chalcogenide glasses and films at room temperature, it gave a median of about 0.75 of the measured value, and 0.6 to 1.15 for eight in ten. Most bulk selenides read about 0.7, as did Ge₂Sb₂Te₅, the best-measured film, while one laboratory's films and two Te-rich glasses mostly read high. It followed the changes among bulk Ge–Ga–Se glasses, but among like tellurides it did worse than assuming none. Other temperatures are unchecked, and many such glasses soften or crystallise below 600 K.", "cautions": ["Some of these results are doubtful; see the notes after them."], "at_300_k_w_per_m_k": 0.131, "along_x_y_and_z_at_300_k_w_per_m_k": [0.0862, 0.137, 0.169], "by_temperature_w_per_m_k": {"100 K": 0.115, "150 K": 0.123, "200 K": 0.127, "250 K": 0.129, "300 K": 0.131, "400 K": 0.132, "500 K": 0.133, "600 K": 0.134}, "notes_on_the_results": {"cautions": ["In this cell, some interpolated modes away from Γ are imaginary, and are left out."]}}, "notes_on_the_results": {"caution": ["Some or all of this glass's cells have partly unmixed, into domains about as wide as a cell. So the values can depend on the cell's size, and needn't be a uniform glass's. "]}, "run_times": ["r²SCAN+rVV10 relaxation, perturbation theory and Allen–Feldman sums in our DFT code (100 atoms): 780 s on 16 vCPUs (AMD EPYC)."]}